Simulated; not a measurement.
{"formula": "TlMo2O2Cl7", "space_group": "Pmmn", "property": "infrared spectrum", "method": {"name": "r²SCAN+U+rVV10 (U = 2.7 eV on Mo), from the harmonic vibrations at Γ and the Born charges, with those charges from Berry phases, and with the electronic permittivity in HSE06", "program": "dft", "known_error": "In our tests of r²SCAN on 200 measured infrared and Raman lines of 41 crystals, half of the frequencies were within 1.6% and nine in ten within 7%, soft ones worst, but no intensity was compared with a measurement; none of those tests was on a magnet."}, "notes": ["In our tests HSE06's electronic permittivity was 5% below the measured one in MnO, and 7 to 25% below PBEsol+U's in four oxides.", "By symmetry, the optical modes are 11Ag + 6B1g + 9B2g + 10B3g, seen in Raman spectra alone; 10B1u + 9B2u + 8B3u, seen in infrared spectra alone; and 6Au, seen in neither.", "Only a few kinds of bond are examined in naming a mode's motion, so it may also stretch others.", "The magnetic order has less symmetry than the atoms, and the modes are averaged over its domains, so any splitting that it causes is left out.", "The lines are at their harmonic, transverse frequencies. Stability away from Γ wasn't calculated. Intensities are areas, averaged over directions and for a mole of the formula as it's written. A relative one has the largest as 100, and is null where symmetry forbids the line. Brackets give the direction of the field that is absorbed. Only the main shares of the kinetic energy are given.", "The values leave out spin–orbit coupling.", "The remaining notes are on the crystal's structure and ground state.", "r²SCAN+U+rVV10 can choose the wrong magnetic order, or give one to a crystal that really has none.", "A U can give moments to a compound with one d electron that really has none, as it does the metal SrVO₃, and VO₂, whose ions really pair."], "caution": "The crystal's structure or ground state is in some doubt; see the notes after the results.", "values": {"infrared_active_lines": 27, "strongest_line_cm-1": 1034, "its_intensity_km_per_mol": 651, "total_intensity_km_per_mol": 2234, "highest_polar_longitudinal_frequency_cm-1": 1050, "lines": [{"frequency_cm-1": 27, "symmetry": "B2u (∥ b)", "relative_intensity": 2, "raman_active": false, "kinetic_energy": "Tl 48%, Cl 34%"}, {"frequency_cm-1": 28, "symmetry": "B2g", "relative_intensity": null, "raman_active": true, "kinetic_energy": "Tl 94%"}, {"frequency_cm-1": 30, "symmetry": "B3g", "relative_intensity": null, "raman_active": true, "kinetic_energy": "Tl 92%"}, {"frequency_cm-1": 33, "symmetry": "B3u (∥ a)", "relative_intensity": 4, "raman_active": false, "kinetic_energy": "Tl 67%, Cl 15%"}, {"frequency_cm-1": 34, "symmetry": "Ag", "relative_intensity": null, "raman_active": true, "kinetic_energy": "Tl 99%"}, {"frequency_cm-1": 38, "symmetry": "B2u (∥ b)", "relative_intensity": 1, "raman_active": false, "kinetic_energy": "Cl 44%, Mo 21%, Tl 21%"}, {"frequency_cm-1": 39, "symmetry": "B1g", "relative_intensity": null, "raman_active": true, "kinetic_energy": "Cl 64%, Mo 27%"}, {"frequency_cm-1": 46, "symmetry": "Au", "relative_intensity": null, "raman_active": false, "kinetic_energy": "Cl 68%, Mo 26%"}, {"frequency_cm-1": 52, "symmetry": "B1u (∥ c)", "relative_intensity": 3, "raman_active": false, "kinetic_energy": "Tl 69%"}, {"frequency_cm-1": 53, "symmetry": "B2g", "relative_intensity": null, "raman_active": true, "kinetic_energy": "Cl 50%, Mo 45%"}, {"frequency_cm-1": 54, "symmetry": "B3g", "relative_intensity": null, "raman_active": true, "kinetic_energy": "Cl 66%, Mo 30%"}, {"frequency_cm-1": 64, "symmetry": "B3u (∥ a)", "relative_intensity": 0, "raman_active": false, "kinetic_energy": "Cl 93%"}, {"frequency_cm-1": 65, "symmetry": "B2g", "relative_intensity": null, "raman_active": true, "kinetic_energy": "Cl 88%"}, {"frequency_cm-1": 70, "symmetry": "Ag", "relative_intensity": null, "raman_active": true, "kinetic_energy": "Cl 47%, Mo 46%"}, {"frequency_cm-1": 74, "symmetry": "B3g", "relative_intensity": null, "raman_active": true, "kinetic_energy": "Mo 53%, Cl 33%", "motion": "shifts MoO groups"}, {"frequency_cm-1": 82, "symmetry": "B2u (∥ b)", "relative_intensity": 0, "raman_active": false, "kinetic_energy": "Mo 53%, Cl 32%, O 15%", "motion": "shifts MoO groups"}, {"frequency_cm-1": 83, "symmetry": "Au", "relative_intensity": null, "raman_active": false, "kinetic_energy": "Cl 91%"}, {"frequency_cm-1": 88, "symmetry": "B1g", "relative_intensity": null, "raman_active": true, "kinetic_energy": "Cl 84%, O 15%"}, {"frequency_cm-1": 93, "symmetry": "B1u (∥ c)", "relative_intensity": 0, "raman_active": false, "kinetic_energy": "Cl 88%"}, {"frequency_cm-1": 97, "symmetry": "B3u (∥ a)", "relative_intensity": 0, "raman_active": false, "kinetic_energy": "Cl 99%"}, {"frequency_cm-1": 99, "symmetry": "B2g", "relative_intensity": null, "raman_active": true, "kinetic_energy": "Cl 98%"}, {"frequency_cm-1": 108, "symmetry": "Ag", "relative_intensity": null, "raman_active": true, "kinetic_energy": "Cl 88%"}, {"frequency_cm-1": 111, "symmetry": "B3u (∥ a)", "relative_intensity": 1, "raman_active": false, "kinetic_energy": "Cl 97%"}, {"frequency_cm-1": 111, "symmetry": "B3g", "relative_intensity": null, "raman_active": true, "kinetic_energy": "Cl 40%, Mo 37%, O 23%"}, {"frequency_cm-1": 115, "symmetry": "B2g", "relative_intensity": null, "raman_active": true, "kinetic_energy": "Cl 93%"}, {"frequency_cm-1": 119, "symmetry": "B1g", "relative_intensity": null, "raman_active": true, "kinetic_energy": "Cl 68%, Mo 23%"}, {"frequency_cm-1": 129, "symmetry": "Au", "relative_intensity": null, "raman_active": false, "kinetic_energy": "Cl 61%, Mo 27%"}, {"frequency_cm-1": 130, "symmetry": "Ag", "relative_intensity": null, "raman_active": true, "kinetic_energy": "Cl 52%, Mo 33%"}, {"frequency_cm-1": 134, "symmetry": "B1u (∥ c)", "relative_intensity": 0, "raman_active": false, "kinetic_energy": "Cl 53%, Mo 33%"}, {"frequency_cm-1": 161, "symmetry": "B2u (∥ b)", "relative_intensity": 3, "raman_active": false, "kinetic_energy": "Cl 92%"}, {"frequency_cm-1": 163, "symmetry": "B3g", "relative_intensity": null, "raman_active": true, "kinetic_energy": "Cl 92%"}, {"frequency_cm-1": 164, "symmetry": "Ag", "relative_intensity": null, "raman_active": true, "kinetic_energy": "Cl 85%"}, {"frequency_cm-1": 171, "symmetry": "B1u (∥ c)", "relative_intensity": 2, "raman_active": false, "kinetic_energy": "Cl 84%"}, {"frequency_cm-1": 176, "symmetry": "Ag", "relative_intensity": null, "raman_active": true, "kinetic_energy": "Cl 52%, Mo 38%"}, {"frequency_cm-1": 186, "symmetry": "B1u (∥ c)", "relative_intensity": 4, "raman_active": false, "kinetic_energy": "Cl 48%, Mo 40%"}, {"frequency_cm-1": 186, "symmetry": "B3u (∥ a)", "relative_intensity": 6, "raman_active": false, "kinetic_energy": "Cl 87%"}, {"frequency_cm-1": 187, "symmetry": "B2g", "relative_intensity": null, "raman_active": true, "kinetic_energy": "Cl 90%"}, {"frequency_cm-1": 190, "symmetry": "B2u (∥ b)", "relative_intensity": 2, "raman_active": false, "kinetic_energy": "Cl 92%"}, {"frequency_cm-1": 190, "symmetry": "B3g", "relative_intensity": null, "raman_active": true, "kinetic_energy": "Cl 95%"}, {"frequency_cm-1": 203, "symmetry": "Au", "relative_intensity": null, "raman_active": false, "kinetic_energy": "O 64%, Cl 21%, Mo 15%", "motion": "turns MoO groups"}, {"frequency_cm-1": 205, "symmetry": "B1g", "relative_intensity": null, "raman_active": true, "kinetic_energy": "Cl 46%, O 34%, Mo 20%"}, {"frequency_cm-1": 209, "symmetry": "B2g", "relative_intensity": null, "raman_active": true, "kinetic_energy": "O 67%, Cl 33%", "motion": "turns MoO groups"}, {"frequency_cm-1": 210, "symmetry": "B3u (∥ a)", "relative_intensity": 5, "raman_active": false, "kinetic_energy": "O 82%, Cl 15%", "motion": "turns MoO groups"}, {"frequency_cm-1": 212, "symmetry": "Ag", "relative_intensity": null, "raman_active": true, "kinetic_energy": "Cl 81%", "motion": "stretches Mo–Cl"}, {"frequency_cm-1": 220, "symmetry": "B1u (∥ c)", "relative_intensity": 10, "raman_active": false, "kinetic_energy": "Cl 82%", "motion": "stretches Mo–Cl"}, {"frequency_cm-1": 240, "symmetry": "B3g", "relative_intensity": null, "raman_active": true, "kinetic_energy": "O 71%, Cl 23%", "motion": "turns MoO groups"}, {"frequency_cm-1": 245, "symmetry": "Au", "relative_intensity": null, "raman_active": false, "kinetic_energy": "Cl 86%", "motion": "stretches Mo–Cl"}, {"frequency_cm-1": 247, "symmetry": "B1u (∥ c)", "relative_intensity": 0, "raman_active": false, "kinetic_energy": "O 52%, Cl 43%"}, {"frequency_cm-1": 248, "symmetry": "B2u (∥ b)", "relative_intensity": 15, "raman_active": false, "kinetic_energy": "O 67%, Mo 17%, Cl 16%", "motion": "turns MoO groups"}, {"frequency_cm-1": 255, "symmetry": "Ag", "relative_intensity": null, "raman_active": true, "kinetic_energy": "O 53%, Cl 39%", "motion": "turns MoO groups"}, {"frequency_cm-1": 262, "symmetry": "B1g", "relative_intensity": null, "raman_active": true, "kinetic_energy": "Cl 66%, O 34%"}, {"frequency_cm-1": 273, "symmetry": "B3u (∥ a)", "relative_intensity": 3, "raman_active": false, "kinetic_energy": "Cl 93%", "motion": "stretches Mo–Cl"}, {"frequency_cm-1": 281, "symmetry": "B2u (∥ b)", "relative_intensity": 41, "raman_active": false, "kinetic_energy": "Cl 71%, Mo 25%", "motion": "stretches Mo–Cl"}, {"frequency_cm-1": 283, "symmetry": "B2g", "relative_intensity": null, "raman_active": true, "kinetic_energy": "Cl 83%", "motion": "stretches Mo–Cl"}, {"frequency_cm-1": 285, "symmetry": "B3g", "relative_intensity": null, "raman_active": true, "kinetic_energy": "Cl 69%, Mo 30%", "motion": "stretches Mo–Cl"}, {"frequency_cm-1": 310, "symmetry": "Ag", "relative_intensity": null, "raman_active": true, "kinetic_energy": "Cl 85%", "motion": "stretches Mo–Cl"}, {"frequency_cm-1": 315, "symmetry": "B1u (∥ c)", "relative_intensity": 0, "raman_active": false, "kinetic_energy": "Cl 84%", "motion": "stretches Mo–Cl"}, {"frequency_cm-1": 337, "symmetry": "Au", "relative_intensity": null, "raman_active": false, "kinetic_energy": "Cl 73%, Mo 27%", "motion": "stretches Mo–Cl"}, {"frequency_cm-1": 347, "symmetry": "B1g", "relative_intensity": null, "raman_active": true, "kinetic_energy": "Cl 72%, Mo 28%", "motion": "stretches Mo–Cl"}, {"frequency_cm-1": 356, "symmetry": "B3u (∥ a)", "relative_intensity": 61, "raman_active": false, "kinetic_energy": "Cl 64%, Mo 36%", "motion": "stretches Mo–Cl"}, {"frequency_cm-1": 360, "symmetry": "B2u (∥ b)", "relative_intensity": 30, "raman_active": false, "kinetic_energy": "Cl 81%, Mo 18%", "motion": "stretches Mo–Cl"}, {"frequency_cm-1": 360, "symmetry": "B3g", "relative_intensity": null, "raman_active": true, "kinetic_energy": "Cl 80%, Mo 20%", "motion": "stretches Mo–Cl"}, {"frequency_cm-1": 368, "symmetry": "B2g", "relative_intensity": null, "raman_active": true, "kinetic_energy": "Cl 60%, Mo 39%", "motion": "stretches Mo–Cl"}, {"frequency_cm-1": 383, "symmetry": "B1u (∥ c)", "relative_intensity": 26, "raman_active": false, "kinetic_energy": "Cl 66%, Mo 33%", "motion": "stretches Mo–Cl"}, {"frequency_cm-1": 385, "symmetry": "Ag", "relative_intensity": null, "raman_active": true, "kinetic_energy": "Cl 70%, Mo 29%", "motion": "stretches Mo–Cl"}, {"frequency_cm-1": 1025, "symmetry": "B2u (∥ b)", "relative_intensity": 22, "raman_active": false, "kinetic_energy": "O 87%", "motion": "stretches Mo–O"}, {"frequency_cm-1": 1030, "symmetry": "B3g", "relative_intensity": null, "raman_active": true, "kinetic_energy": "O 86%", "motion": "stretches Mo–O"}, {"frequency_cm-1": 1034, "symmetry": "B1u (∥ c)", "relative_intensity": 100, "raman_active": false, "kinetic_energy": "O 86%", "motion": "stretches Mo–O"}, {"frequency_cm-1": 1036, "symmetry": "Ag", "relative_intensity": null, "raman_active": true, "kinetic_energy": "O 86%", "motion": "stretches Mo–O"}]}, "structure": {"origin_choice": 2, "cell": {"a": 6.894, "b": 9.517, "c": 8.813}, "sites": [["Tl", "2a", 0.25, 0.25, 0.0502], ["Mo", "4e", 0.25, 0.5659, 0.6777], ["O", "4e", 0.25, 0.0075, 0.5076], ["Cl", "2b", 0.25, 0.75, 0.9076], ["Cl", "4f", 0.5097, 0.25, 0.3996], ["Cl", "8g", 0.0085, 0.0559, 0.8061]], "relaxed_in": "r²SCAN+U+rVV10 (U = 2.7 eV on Mo)", "starting_structure": "a calculated one from the Materials Project"}, "ground_state": {"method": "r²SCAN+U+rVV10", "program": "dft", "energy_above_hull_meV_per_atom": 34, "magnetic_order": "antiferromagnetic"}, "notes_on_the_results": {"notes": ["The Born charges, as means over directions and each element's atoms, are 1.80 for Tl, 3.60 for Mo, −1.10 for O and −0.97 for Cl. A line's dipole needn't follow from the mean Born charges, since their principal values run from −2.20 to −0.50 for O and from −1.84 to −0.31 for Cl.", "The remaining notes are on the crystal's structure and ground state.", "A U works against bonds between atoms of Mo or W, and favours moments in their place. In this crystal, atoms of Mo or W have moments, and their polyhedra share edges or faces. Not all such neighbours really bond. But if these do, their moments, their couplings and the gap may be false, and a form with shorter bonds may be more stable. An oxide may also seem much more stable than it is: of 36 with such moments, the U lowered the energy above the hull in 28, and by over 100 meV per atom in 11.", "The gap in r²SCAN+U+rVV10 may be too narrow, but a U on Mo or W can also open a gap in a crystal that is really a metal."]}, "run_times": {"this_property": ["r²SCAN+U+rVV10 finite-difference Γ-point phonons with their ground state (48 atoms, 3×3×3 k-mesh, spin-polarised): 38 min on 16 vCPUs (AMD EPYC).", "r²SCAN+U+rVV10 single point with Berry-phase polarisation, 41 runs (48 atoms, 3×3×3 k-mesh, spin-polarised): 44 s to 1.7 min each on 16 vCPUs (AMD EPYC), summing to 55 min.", "HSE06 single point (48 atoms, 6 k-points, spin-polarised): 30 min on 16 vCPUs (AMD EPYC).", "HSE06 DFPT permittivity and Born charges with their ground state (48 atoms, 6 k-points, further k-points of its own for the field's response, spin-polarised): 18 min on 32 vCPUs (AMD EPYC).", "Together these used 42 vCPU-hours."]}}